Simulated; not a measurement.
{"formula": "Ba3CaP2Cl2", "space_group": "Cm", "property": "relaxed structure and formation energy", "method": {"name": "r²SCAN+rVV10", "program": "dft"}, "notes": ["The hull is built from a list of measured and predicted phases of these elements, in the same method. Most of those were relaxed by a learned potential and then loosely by DFT, which in a few left the potential's cell as it was.", "A label such as Ba1 counts that element's sites, in the structure's order.", "The formation energy is relative to bcc Ba, fcc Ca, black P (measured enthalpies usually start from red P or else from white P, which lies higher) and Cl₂ molecules.", "Our list of phases has no other structure of this formula, so none was compared.", "The gap in r²SCAN+rVV10 is typically 20 to 30% too narrow, by our tests."], "structure": {"cell": {"a": 14.813, "b": 4.525, "c": 7.845, "beta": 100.26}, "sites": [["Ba", "2a", 0, 0, 0], ["Ba", "2a", 0.2362, 0, 0.7437], ["Ba", "2a", 0.5067, 0, 0.4953], ["Ca", "2a", 0.7155, 0, 0.233], ["P", "2a", 0.1254, 0, 0.3619], ["P", "2a", 0.6191, 0, 0.8784], ["Cl", "2a", 0.3574, 0, 0.1351], ["Cl", "2a", 0.8637, 0, 0.5932]], "relaxed_in": "r²SCAN+rVV10", "before_relaxation": {"source": "a calculated one, made by putting other elements into a structure from the Materials Project or the Crystallography Open Database and relaxing it with the learned potential PET-OMat", "space_group": "Cm", "cell": {"a": 15.315, "b": 4.554, "c": 7.914, "beta": 99.34}, "sites": [["Ba", "2a", 0, 0, 0], ["Ba", "2a", 0.2314, 0, 0.7402], ["Ba", "2a", 0.5065, 0, 0.4969], ["Ca", "2a", 0.7065, 0, 0.2228], ["P", "2a", 0.123, 0, 0.3606], ["P", "2a", 0.6166, 0, 0.8757], ["Cl", "2a", 0.3562, 0, 0.1313], ["Cl", "2a", 0.8672, 0, 0.6144]]}}, "values": {"formation_energy_eV_per_atom": -1.961, "energy_above_hull_meV_per_atom": 31, "cohesive_energy_eV_per_atom": 4.29, "band_gap_eV": 1.42, "gap_is_direct": false, "least_direct_gap_eV": 1.44, "density_g_per_cm3": 3.75, "volume_Å3_per_atom": 32.34, "magnetic_order": "none", "dimensions_of_bonding": 3, "is_polar": true, "nearest_neighbours_Å": {"Ca–P": 2.89, "Ba–P": 3.1, "Ba–Cl": 3.26, "Ca–Cl": 3.26}, "neighbours": {"Ba1": "3 P (1 at 3.10 and 2 at 3.12 Å) and 3 Cl (2 at 3.39 and 1 at 3.46 Å) [BaP₃Cl₃ octahedron, angles 84 to 93°]", "Ba2 and Ba3": "3 P at 3.15 to 3.17 Å and 3 Cl at 3.26 to 3.30 Å [BaP₃Cl₃ octahedron, angles 81 to 95°]", "Ca": "3 P (1 at 2.89 and 2 at 2.90 Å) and 3 Cl (1 at 3.26 and 2 at 3.27 Å) [CaP₃Cl₃ octahedron, angles 81 to 103°]", "P1": "2 Ca at 2.90 Å and 4 Ba (1 at 3.10, 1 at 3.15 and 2 at 3.16 Å)", "P2": "1 Ca at 2.89 Å and 5 Ba (2 at 3.12, 2 at 3.15 and 1 at 3.17 Å)", "Cl1": "4 Ba (1 at 3.26, 1 at 3.27 and 2 at 3.39 Å) and 2 Ca at 3.27 Å", "Cl2": "1 Ca at 3.26 Å and 5 Ba (2 at 3.28, 2 at 3.30 and 1 at 3.46 Å)"}, "lowest_mixture_of_other_formulas": [{"formula": "Ba2PCl", "space_group": "R-3m", "share_of_atoms": 0.688, "formation_energy_eV_per_atom": -1.997, "structure_is_from": "the Materials Project"}, {"formula": "Ca8P5Cl", "space_group": "I-4", "share_of_atoms": 0.219, "formation_energy_eV_per_atom": -1.535, "structure_is_from": "Alexandria"}, {"formula": "BaCl2", "space_group": "Pnma", "share_of_atoms": 0.094, "formation_energy_eV_per_atom": -3.03, "structure_is_from": "the Materials Project"}], "energy_above_that_mixture_meV_per_atom": 31}, "notes_on_the_results": {"notes": ["DFT reaches this structure both by itself and after a learned potential has taken the relaxation's first steps. No distortion of lower symmetry was looked for, except any that an order of spins or orbitals brings, so the crystal may be unstable against one.", "Through their 3 P and 3 Cl, Ba1 and Ba3 each share edges with 9 Ba and 3 Ca, and corners with 3 Ba (Ba–P/Cl–Ba 171 to 178°) and 3 Ca. Through its 3 P and 3 Cl, Ba2 shares edges with 8 Ba and 4 Ca, and corners with 6 Ba (Ba–P/Cl–Ba 171 to 178°). Through its 3 P and 3 Cl, Ca shares edges with 10 Ba and 2 Ca, and corners with 6 Ba.", "No moments survive from a start with parallel spins.", "The band gap is indirect, from Γ to the zone-boundary point k = (1, 0, 0). The least direct gap lies at the zone-boundary point k = (0.5, 0.5, −0.5). Here k is in the reciprocal axes of the conventional cell."], "on_the_method": {"known_error": "On compounds with a large volume per atom in our tests, it missed measured formation enthalpies by 0.06 eV per atom and volumes by 1.7% on average. Its competing phases and elements may have used any of our builds. Put on one zero, their energies agreed within 0.13 meV per atom in nine of ten, but about one magnetic run in fifty ended in another state."}}, "run_times": {"relaxation_and_ground_state": ["The learned potential PET-MAD, first guess at the structure, which DFT may not use (8 atoms): 12 s on 4 vCPUs (Intel Xeon).", "r²SCAN+rVV10 single point, 3 runs (8 atoms): from 12 s (160 k-points) to 41 s (36 k-points, spin-polarised) on 4 vCPUs, summing to 74 s.", "r²SCAN+rVV10 relaxation, 2 runs (8 atoms, 5 steps): 12 s (36 k-points) and 16 s (24 k-points) on 4 vCPUs (Intel Xeon 6975P-C).", "r²SCAN+rVV10 single point with band energies, 4 runs (8 atoms, 36 k-points): from 3 s (bands at 6 k-points) to 55 s (bands at 43 k-points) on 4 vCPUs, summing to 1.8 min.", "Together these used 15 vCPU-minutes."]}}